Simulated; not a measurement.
{"formula": "Ti10BSb6", "space_group": "P-31m", "property": "plasma frequency and Fermi velocity", "method": {"name": "r²SCAN", "program": "The DFT code and BoltzTraP2 26.3.1", "known_error": "In our tests on 28 metals, its plasma frequencies missed the measured ones by 13% in the median and were mostly too high, most of all in the magnets Fe and FeSn, at 1.7 and 2.6 times the measured."}, "notes": ["BoltzTraP2 interpolated the bands from 95 irreducible k-points. The sums over the Fermi surface are at 300 K, without spin–orbit coupling. The plasma frequency is Drude's, unscreened. All electrons are taken to have one mean free path λ, which isn't calculated. Correlations that make electrons heavier are left out."], "values": {"plasma_frequency_eV": 2.18, "rms_fermi_velocity_1e5_m_per_s": 2.2, "resistivity_times_mean_free_path_1e-16_ohm_m2": 24.9, "lowest_plasma_frequency_eV": 1.63, "highest_plasma_frequency_eV": 2.99, "resistivity_times_mean_free_path_along_best_axis_1e-16_ohm_m2": 14.3, "resistivity_times_mean_free_path_along_worst_axis_1e-16_ohm_m2": 39.7}, "structure": {"cell": {"a": 7.998, "c": 5.435}, "sites": [["Ti", "2c", "1/3", "2/3", 0], ["Ti", "2d", "1/3", "2/3", 0.5], ["Ti", "6k", 0.2336, 0, 0.2409], ["B", "1a", 0, 0, 0], ["Sb", "6k", 0.3935, 0, 0.746]], "relaxed_in": "r²SCAN", "starting_structure": "a calculated one from the Alexandria database"}, "ground_state": {"method": "r²SCAN", "program": "dft", "energy_above_hull_meV_per_atom": 0, "magnetic_order": "none"}, "notes_on_the_results": {"notes": ["The plasma frequency is 1.63 eV in the ab plane and 2.99 along c, with a root mean square of 2.18. On their own k-mesh, these sums have 0.67 states per eV and atom at the Fermi level.", "The resistivity times λ is 39.7 × 10⁻¹⁶ Ω m² in the ab plane and 14.3 along c, with a harmonic mean of 24.9."]}, "run_times": {"this_property": ["r²SCAN single point with band energies, 3 runs (17 atoms, 175 k-points): from 11 s (bands at 44 k-points) to 52 s (bands at 320 k-points) on 16 vCPUs, summing to 81 s.", "BoltzTraP2, band interpolation and Boltzmann transport, 2 runs (17 atoms, 10 bands): 2 s (44 irreducible k-points) and 2 s (95 irreducible k-points) on 4 vCPUs (AMD EPYC).", "Together these used 22 vCPU-minutes."]}}